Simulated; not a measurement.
{"formula": "Sc6As2S", "space_group": "C2/m", "property": "relaxed structure and formation energy", "method": {"name": "r²SCAN", "program": "dft", "known_error": "On compounds other than oxides and halides in our tests, it missed measured formation enthalpies by 0.06 eV per atom and volumes by 1.6% on average. Its competing phases and elements may have used any of our builds. Put on one zero, their energies agreed within 0.13 meV per atom in nine of ten, but about one magnetic run in fifty ended in another state."}, "notes": ["A learned potential took the relaxation's first steps, and DFT finished it. No distortion of lower symmetry was looked for, except any that an order of spins or orbitals brings, so the crystal may be unstable against one.", "The hull is built from a list of measured and predicted phases of these elements, in the same method. Most of those were relaxed by a learned potential and then loosely by DFT, which in a few left the potential's cell as it was.", "In our tests the cohesive energies of 22 transition metals missed by 0.4 eV per atom on average, and a compound carries its elements' errors in proportion.", "The states at the Fermi level are averaged over about 0.1 eV.", "A label such as Sc1 counts that element's sites, in the structure's order.", "The formation energy is relative to hcp Sc (ferromagnetic in r²SCAN, unlike the real metal; the moments lower that metal by about 40 meV per Sc atom), black As (not its usual form) and orthorhombic S₈.", "Our list of phases has no other structure of this formula, so none was compared."], "caution": "Some of these results are doubtful; see the notes after them.", "values": {"formation_energy_eV_per_atom": -1.207, "energy_above_hull_meV_per_atom": 3, "cohesive_energy_eV_per_atom": 4.86, "band_gap_eV": 0.0, "states_at_fermi_level_per_eV_per_atom": 0.61, "unenhanced_sommerfeld_coefficient_mJ_per_K2_per_mol_of_atoms": 1.44, "density_g_per_cm3": 4.1, "volume_Å3_per_atom": 20.32, "magnetic_order": "antiferromagnetic", "kind_of_order_is_decided_in_this_method": false, "net_moment_μB_per_formula_unit": 0.0, "dimensions_of_bonding": 3, "is_polar": false, "nearest_neighbours_Å": {"Sc–S": 2.5, "Sc–As": 2.79}, "neighbours": {"Sc1": "1 S at 2.50 Å, 3 As (2 at 2.79 and 1 at 3.58 Å) and 9 Sc at 3.16 to 3.59 Å", "Sc2": "2 S at 2.52 Å (96° apart), 3 As (2 at 2.79 and 1 at 2.91 Å) and 8 Sc at 3.22 to 3.56 Å", "Sc3": "3 As (2 at 2.82 and 1 at 2.89 Å) and 9 Sc at 3.16 to 3.59 Å", "As": "9 Sc (8 at 2.79 to 2.91 and 1 at 3.58 Å)", "S": "6 Sc (2 at 2.50 and 4 at 2.52 Å) [SSc₆ octahedron, angles 84 to 96°]"}, "lowest_mixture_of_other_formulas": [{"formula": "Sc7As3", "space_group": "I4/mcm", "share_of_atoms": 0.741, "formation_energy_eV_per_atom": -0.996, "structure_is_from": "the Materials Project"}, {"formula": "ScS", "space_group": "P6_3/mmc", "share_of_atoms": 0.222, "formation_energy_eV_per_atom": -2.123, "structure_is_by_analogy": true}, {"formula": "Sc", "share_of_atoms": 0.037}], "energy_above_that_mixture_meV_per_atom": 3}, "structure": {"cell": {"a": 11.254, "b": 3.751, "c": 8.665, "beta": 90.43}, "sites": [["Sc", "4i", 0.0657, 0, 0.2757], ["Sc", "4i", 0.3574, 0, 0.0586], ["Sc", "4i", 0.3571, 0, 0.4474], ["As", "4i", 0.2516, 0, 0.7507], ["S", "2a", 0, 0, 0]], "relaxed_in": "r²SCAN", "before_relaxation": {"source": "a calculated one from the Alexandria database", "space_group": "C2/m", "cell": {"a": 11.298, "b": 3.754, "c": 8.67, "beta": 90.16}, "sites": [["Sc", "4i", 0.0663, 0, 0.2761], ["Sc", "4i", 0.3572, 0, 0.0586], ["Sc", "4i", 0.3583, 0, 0.4467], ["As", "4i", 0.2523, 0, 0.7485], ["S", "2a", 0, 0, 0]]}}, "notes_on_the_results": {"notes": ["Through its 3 As and 1 S, Sc1 shares edges with 6 Sc, and corners with 17 Sc (Sc–As/S–Sc 62 to 180°). Through its 3 As and 2 S, Sc2 shares edges with 11 Sc, and corners with 12 Sc (Sc–As/S–Sc 117 to 180°). Through its 3 As, Sc3 shares edges with 4 Sc, and corners with 16 Sc (Sc–As–Sc 62 to 137°).", "The relaxed crystal is itself among the listed phases, one from Alexandria.", "The magnetic order is undecided, since the lowest states are too close to rank with confidence. DFT often gives a metal weak moments that the real one lacks, so this one's may not be real."]}, "run_times": {"relaxation_and_ground_state": ["The learned potential PET-MAD, first guess at the structure, which DFT may not use (9 atoms): 12 s on 4 vCPUs (AMD EPYC).", "r²SCAN single point, 2 runs (9 atoms): 15 s (288 k-points, light settings) and 23 s (48 k-points, spin-polarised) on 4 vCPUs (AMD EPYC).", "r²SCAN single point, 14 runs (spin-polarised): from 10 s (9 atoms, 288 k-points, light settings) to 56 s (18 atoms, 144 k-points, light settings) on 16 vCPUs (AMD EPYC), summing to 8.4 min.", "r²SCAN relaxation (9 atoms, 240 k-points, spin-polarised, 6 steps): 27 s on 16 vCPUs (AMD EPYC).", "r²SCAN single point with band energies (18 atoms, 288 k-points, bands at 184 k-points, spin-polarised): 75 s on 16 vCPUs (AMD EPYC).", "Together these used 2.8 vCPU-hours."]}}